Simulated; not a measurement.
{"series": "Single impacts of H on amorphous SiO₂ with 4.1 Si–CH₃ per nm², along the normal, aimed at point 1 of an evenly scattered sequence", "what_changes": "the impact's energy", "about": "These values are gathered from the members' own records, and the series may have further members that aren't given here. A pair of members is compared in the methods that have both. The methods disagree on it if two put it in opposite orders, each by more than any stated margin, and it's otherwise too close to tell if one is within that margin. Signs are counted likewise. A percentage is null where the mean size is within the margin. Agreement between methods doesn't show that they're right.", "quantities": [{"quantity": "the greatest kinetic energy of any of the slab's atoms, in eV", "methods_and_checks": ["Each value is from one trajectory of a neutral atom into a slab at rest, by Born–Oppenheimer dynamics in VASP in the functional that is named. It hasn't been checked against measurements."], "members": [{"member": "5 eV", "note": "Its own record lists a doubt.", "r²SCAN": 0.26}, {"member": "25 eV", "note": "Its own record lists a doubt.", "r²SCAN": 0.42}]}, {"quantity": "the potential energy at the step with the greatest force on the projectile, in eV", "methods_and_checks": ["Single points in VASP on structures from one r²SCAN trajectory for each member, counted from the slab at rest and the projectile far away. All the methods share those structures, and what an impact leaves is partly chance, so their agreement doesn't make a jump between members a trend. No such energy has been checked against a measurement."], "members": [{"member": "5 eV", "note": "Its own record lists a doubt.", "r²SCAN": 3.47, "r²SCAN+rVV10": 3.39, "PBEsol": 2.93, "RPBE": 3.54}, {"member": "25 eV", "note": "Its own record lists a doubt.", "r²SCAN": 10.67, "r²SCAN+rVV10": 10.64, "PBEsol": 10.37, "RPBE": 10.8}], "agreement": {"margin": 0.2, "all methods": {"on_each_member's_sign": {"agree": 2, "disagree": 0}, "on_each_pair's_order": {"agree": 1, "disagree": 0}}, "r²SCAN+rVV10 against r²SCAN": {"on_each_member's_sign": {"agree": 2, "disagree": 0}, "on_each_pair's_order": {"agree": 1, "disagree": 0}, "mean_difference": -0.055, "mean_absolute_difference_as_percent_of_the_mean_size": 0.8, "mean_absolute_difference_in_changes_between_members_as_percent_of_their_mean_size": 0.7}, "PBEsol against r²SCAN": {"on_each_member's_sign": {"agree": 2, "disagree": 0}, "on_each_pair's_order": {"agree": 1, "disagree": 0}, "mean_difference": -0.42, "mean_absolute_difference_as_percent_of_the_mean_size": 5.9, "mean_absolute_difference_in_changes_between_members_as_percent_of_their_mean_size": 3.3}, "RPBE against r²SCAN": {"on_each_member's_sign": {"agree": 2, "disagree": 0}, "on_each_pair's_order": {"agree": 1, "disagree": 0}, "mean_difference": 0.1, "mean_absolute_difference_as_percent_of_the_mean_size": 1.4, "mean_absolute_difference_in_changes_between_members_as_percent_of_their_mean_size": 0.8}}}]}